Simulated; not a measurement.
{"material": "amorphous Ti₀.₉Y₀.₁O₁.₉₅ on Si", "family": "amorphous insulators on silicon, germanium and other cubic channels", "design": {"channel": "Si", "host": "Ti", "guest": "Y", "share": 0.1, "nitrogen": 0}, "what": "one cell of amorphous Ti₀.₉Y₀.₁O₁.₉₅", "formula": "Ti32Y4O70", "method": "Quenched from the melt with the learned potential PET-MAD, which also gave the vibrations, and relaxed with its cell in r²SCAN (our DFT code). The gap with vibrations is from one snapshot, so its difference from the gap at rest is noisy. A gap is at Γ. It passes over one filled level for every 20 anions, and up to as many empty ones that are spread over fewer than ten atoms. Our DFT code is version 0.2.0, and VASP is version 6.6.1, in our patched build r10. PET-MAD gives forces in two ways, as the gradient of its energy and by a quicker direct prediction, which needn't agree with it. This cell was quenched with the gradient, and the glasses in the method's own check against measurements with the direct forces. The optical permittivity is from r²SCAN in VASP.", "check_against_measurements": {"summary": "This method failed its check, against internal photoemission from one group on 12 channels and photoemission from seven groups on silicon. Between channels, a change in the insulator's conduction edge over the channel's valence edge was 0.68 eV off (root mean square), where 0.5 was allowed and predicting no change gives 0.70. A change of insulator was 0.69 eV off for electrons, against 0.64, and 0.87 for holes, against 0.92. Without silica, both were about twice as far off as predicting no change. Against internal photoemission, the conduction edges of insulators other than silica lay 0.5 eV too low on silicon, on average, and 0.5 eV too high on germanium. Barriers for holes were 0.7 eV too high on average, and Al₂O₃'s and HfO₂'s on silicon 0.9 to 2.3 eV too high. Nine of the alloy channels weren't compared, SiGe among them. The channel's gap, which the barrier for electrons subtracts, is unchecked, as are the density, the permittivity and the bonds.", "properties": {}}, "caveats": ["By our own rule, a cell is partly crystallised if its cations' strongest Bragg peak is over half a perfect crystal's. Glassy ones have 0.15 to 0.4 of it, and some lie between.", "The hybrid's gaps of these glasses can miss those of real films by about 2 eV either way. Silica's is 9.9 eV against a measured 8.9 (Afanas'ev and Stesmans, 2000)."], "quench_ps": 14.7, "partly_crystallised": false, "density_g_cm3": 3.422, "optical_permittivity_zz": 4.293, "gap_ev": {"r2scan": 3.533, "hse06": 4.726, "dielectric_dependent_pbe0": 5.332, "dielectric_dependent_pbe0_with_vibrations": 4.795}, "cations": {"Ti": {"anions_around": 5.188, "median_bond_angstrom": 1.916}, "Y": {"anions_around": 7.25, "median_bond_angstrom": 2.377}}, "largest_force_left_ev_angstrom": 0.03, "structure_from_learned_potential": {"lattice_angstrom": [[11.335, 0.0, 0.0], [0.0, 11.335, 0.0], [0.0, 0.0, 11.335]], "sites_fractional": [["O", 0.7764, 0.3686, 0.1058], ["Y", 0.5779, 0.9691, 0.5889], ["O", 0.1951, 0.4259, 0.0777], ["O", 0.1602, 0.2091, 0.2457], ["Ti", 0.8407, 0.0722, 0.4149], ["Ti", 0.2103, 0.3631, 0.6222], ["Ti", 0.9921, 0.4645, 0.4981], ["Ti", 0.4978, 0.3064, 0.4686], ["Ti", 0.4111, 0.1865, 0.9606], ["Ti", 0.7403, 0.4191, 0.6352], ["O", 0.117, 0.8021, 0.3957], ["O", 0.1829, 0.6134, 0.2473], ["O", 0.1612, 0.3899, 0.7709], ["O", 0.8557, 0.561, 0.9602], ["O", 0.4071, 0.1727, 0.7932], ["O", 0.1473, 0.6545, 0.9854], ["O", 0.3252, 0.5724, 0.7743], ["Ti", 0.2376, 0.5784, 0.1024], ["O", 0.4994, 0.8751, 0.4353], ["O", 0.5103, 0.6409, 0.64], ["O", 0.3158, 0.8144, 0.8007], ["O", 0.9381, 0.9592, 0.324], ["O", 0.0405, 0.3206, 0.5857], ["Ti", 0.0559, 0.0585, 0.8788], ["O", 0.6545, 0.5737, 0.3253], ["O", 0.6209, 0.4075, 0.9036], ["O", 0.0231, 0.3885, 0.3636], ["O", 0.0397, 0.133, 0.4203], ["O", 0.3234, 0.2026, 0.1081], ["O", 0.5125, 0.1564, 0.5584], ["O", 0.3221, 0.6723, 0.4496], ["O", 0.7184, 0.8804, 0.2209], ["Ti", 0.4275, 0.6848, 0.7767], ["Ti", 0.8613, 0.6193, 0.8181], ["Ti", 0.9107, 0.4333, 0.0612], ["O", 0.9653, 0.5157, 0.7256], ["O", 0.1158, 0.9795, 0.5616], ["O", 0.1735, 0.7507, 0.6325], ["O", 0.5318, 0.7652, 0.2411], ["Ti", 0.822, 0.1384, 0.7708], ["O", 0.1101, 0.9122, 0.9763], ["Ti", 0.1651, 0.2696, 0.0938], ["O", 0.2341, 0.0053, 0.3217], ["O", 0.5496, 0.3915, 0.1192], ["O", 0.4661, 0.4572, 0.3801], ["O", 0.5046, 0.6382, 0.9109], ["O", 0.8994, 0.0141, 0.8637], ["Ti", 0.023, 0.7785, 0.9951], ["Ti", 0.2806, 0.8949, 0.9454], ["O", 0.6499, 0.6442, 0.0892], ["Y", 0.1416, 0.6051, 0.7779], ["Ti", 0.0236, 0.6484, 0.2658], ["Ti", 0.0484, 0.1403, 0.5818], ["O", 0.2077, 0.1881, 0.6167], ["O", 0.3556, 0.0254, 0.9639], ["Ti", 0.0034, 0.2514, 0.2918], ["Ti", 0.3737, 0.1618, 0.6443], ["O", 0.0353, 0.7835, 0.166], ["Ti", 0.6719, 0.2953, 0.9988], ["O", 0.7772, 0.7588, 0.7933], ["O", 0.835, 0.4536, 0.5105], ["Ti", 0.1045, 0.9588, 0.3935], ["Y", 0.7158, 0.9084, 0.8889], ["O", 0.0075, 0.1723, 0.7568], ["O", 0.8707, 0.8448, 0.0327], ["O", 0.6142, 0.2964, 0.3525], ["Ti", 0.4865, 0.4691, 0.9859], ["Ti", 0.9933, 0.3517, 0.7697], ["O", 0.3407, 0.7945, 0.0518], ["O", 0.769, 0.1996, 0.9093], ["Ti", 0.8787, 0.8579, 0.2006], ["O", 0.994, 0.7233, 0.8411], ["O", 0.8489, 0.1945, 0.3182], ["Ti", 0.4994, 0.738, 0.0604], ["Ti", 0.5838, 0.4292, 0.2754], ["O", 0.6896, 0.0145, 0.4154], ["Ti", 0.6878, 0.6978, 0.2251], ["Ti", 0.1766, 0.6745, 0.487], ["Ti", 0.3311, 0.1283, 0.2645], ["O", 0.8797, 0.1015, 0.5756], ["O", 0.5577, 0.1749, 0.0066], ["O", 0.3903, 0.3564, 0.9418], ["O", 0.4696, 0.0357, 0.2456], ["Ti", 0.6582, 0.7159, 0.6765], ["O", 0.9978, 0.2986, 0.1364], ["O", 0.5709, 0.8599, 0.0051], ["Ti", 0.5694, 0.9312, 0.3064], ["O", 0.3647, 0.9862, 0.6243], ["O", 0.1762, 0.9958, 0.7865], ["O", 0.8289, 0.3065, 0.716], ["O", 0.5686, 0.8367, 0.7444], ["Ti", 0.2343, 0.9072, 0.6697], ["O", 0.6784, 0.7692, 0.535], ["O", 0.6038, 0.3779, 0.5783], ["O", 0.0146, 0.6123, 0.4297], ["O", 0.8543, 0.7137, 0.267], ["O", 0.3988, 0.5715, 0.0957], ["O", 0.1167, 0.1637, 0.9766], ["O", 0.7329, 0.561, 0.7145], ["Y", 0.5075, 0.6662, 0.4411], ["O", 0.9755, 0.3693, 0.9204], ["O", 0.3758, 0.2236, 0.3757], ["O", 0.7022, 0.0412, 0.7356], ["O", 0.1591, 0.5133, 0.5651], ["O", 0.9694, 0.5376, 0.1696], ["O", 0.3679, 0.3339, 0.5956]]}, "structure_after_r2scan": {"lattice_angstrom": [[11.482, -0.039, -0.185], [-0.039, 11.147, -0.196], [-0.185, -0.196, 11.408]], "sites_fractional": [["O", 0.7818, 0.3709, 0.1043], ["Y", 0.5774, 0.9696, 0.5898], ["O", 0.1944, 0.4259, 0.0792], ["O", 0.1592, 0.1955, 0.2382], ["Ti", 0.8375, 0.0659, 0.4098], ["Ti", 0.2148, 0.3695, 0.6303], ["Ti", 0.9934, 0.4593, 0.4915], ["Ti", 0.4935, 0.3056, 0.475], ["Ti", 0.4126, 0.1881, 0.9647], ["Ti", 0.7467, 0.4196, 0.6314], ["O", 0.1136, 0.7961, 0.3929], ["O", 0.1875, 0.6198, 0.2485], ["O", 0.1601, 0.3972, 0.7758], ["O", 0.8647, 0.5672, 0.9645], ["O", 0.4157, 0.1778, 0.7966], ["O", 0.1505, 0.6608, 0.985], ["O", 0.3184, 0.564, 0.7477], ["Ti", 0.2369, 0.581, 0.1035], ["O", 0.4989, 0.8761, 0.4311], ["O", 0.5123, 0.6387, 0.6405], ["O", 0.3108, 0.8051, 0.7972], ["O", 0.9373, 0.9535, 0.3249], ["O", 0.0432, 0.3209, 0.5869], ["Ti", 0.0574, 0.0594, 0.8728], ["O", 0.6498, 0.5756, 0.3304], ["O", 0.6185, 0.4092, 0.9121], ["O", 0.0257, 0.3777, 0.3599], ["O", 0.0506, 0.1336, 0.417], ["O", 0.3258, 0.2029, 0.1113], ["O", 0.5075, 0.1571, 0.5598], ["O", 0.3214, 0.6832, 0.4708], ["O", 0.7181, 0.8774, 0.2256], ["Ti", 0.4219, 0.6753, 0.7702], ["Ti", 0.8622, 0.6236, 0.8235], ["Ti", 0.9156, 0.4297, 0.0583], ["O", 0.9659, 0.5192, 0.7316], ["O", 0.1226, 0.9809, 0.5555], ["O", 0.1571, 0.7524, 0.6318], ["O", 0.5317, 0.7663, 0.2361], ["Ti", 0.8249, 0.1422, 0.7741], ["O", 0.1139, 0.9185, 0.9779], ["Ti", 0.1683, 0.2669, 0.094], ["O", 0.2358, 0.9972, 0.3207], ["O", 0.5515, 0.39, 0.1251], ["O", 0.4617, 0.4598, 0.3851], ["O", 0.491, 0.6341, 0.9096], ["O", 0.9018, 0.0194, 0.8663], ["Ti", 0.0242, 0.7858, 0.9983], ["Ti", 0.2787, 0.8931, 0.9412], ["O", 0.6374, 0.6319, 0.0896], ["Y", 0.1401, 0.6138, 0.7794], ["Ti", 0.0294, 0.6511, 0.2654], ["Ti", 0.0513, 0.1425, 0.5763], ["O", 0.2104, 0.1931, 0.6271], ["O", 0.3537, 0.0268, 0.9549], ["Ti", 0.004, 0.2395, 0.2819], ["Ti", 0.3744, 0.1634, 0.6496], ["O", 0.0332, 0.7865, 0.1663], ["Ti", 0.6705, 0.2959, 0.0028], ["O", 0.7732, 0.7628, 0.8057], ["O", 0.8384, 0.4478, 0.5082], ["Ti", 0.1069, 0.9572, 0.3891], ["Y", 0.713, 0.921, 0.8924], ["O", 0.0079, 0.1707, 0.7522], ["O", 0.8721, 0.8549, 0.0328], ["O", 0.6072, 0.2941, 0.3594], ["Ti", 0.4879, 0.4718, 0.9943], ["Ti", 0.9967, 0.354, 0.7679], ["O", 0.3448, 0.8031, 0.0505], ["O", 0.7635, 0.1995, 0.9091], ["Ti", 0.8734, 0.8535, 0.1968], ["O", 0.9923, 0.7321, 0.8436], ["O", 0.8527, 0.1855, 0.3103], ["Ti", 0.4983, 0.742, 0.0596], ["Ti", 0.5761, 0.4268, 0.284], ["O", 0.686, 0.0163, 0.4175], ["Ti", 0.6842, 0.6915, 0.2247], ["Ti", 0.1739, 0.6726, 0.4891], ["Ti", 0.3278, 0.1235, 0.2626], ["O", 0.8874, 0.0987, 0.5636], ["O", 0.5585, 0.1703, 0.0106], ["O", 0.3886, 0.3588, 0.9483], ["O", 0.4666, 0.0334, 0.2443], ["Ti", 0.6557, 0.7197, 0.6842], ["O", 0.0001, 0.2907, 0.1299], ["O", 0.5774, 0.8594, 0.0075], ["Ti", 0.5682, 0.9321, 0.3062], ["O", 0.3647, 0.9853, 0.629], ["O", 0.1725, 0.9894, 0.7832], ["O", 0.8309, 0.3064, 0.7145], ["O", 0.57, 0.8444, 0.7491], ["Ti", 0.2329, 0.9056, 0.6655], ["O", 0.6732, 0.775, 0.5453], ["O", 0.6066, 0.3796, 0.5807], ["O", 0.0131, 0.6069, 0.4232], ["O", 0.8518, 0.7031, 0.2509], ["O", 0.3955, 0.5751, 0.0991], ["O", 0.1275, 0.1695, 0.9657], ["O", 0.7361, 0.563, 0.7144], ["Y", 0.5039, 0.6696, 0.4437], ["O", 0.9736, 0.3643, 0.9174], ["O", 0.3722, 0.2235, 0.3753], ["O", 0.7096, 0.0421, 0.7282], ["O", 0.1542, 0.5124, 0.5626], ["O", 0.9848, 0.5314, 0.1676], ["O", 0.3683, 0.337, 0.5974]]}, "run_times": ["r²SCAN and HSE06 on the channel's crystal in our DFT code (8 atoms): 26 s on 16 vCPUs (Intel Xeon).", "melt and quench of the insulator on the channel with PET-MAD, 10 runs (219 atoms): 525 to 1,972 s each on 16 vCPUs (AMD EPYC, Intel Xeon).", "r²SCAN relaxation of the stack in our DFT code, 10 runs (219 atoms): 148 to 426 s each on 16 vCPUs (AMD EPYC, Intel Xeon).", "melt, quench and vibrations of the glass with PET-MAD, on its energy's gradient, 6 runs (106 atoms): 2,043 to 2,252 s each on 4 vCPUs (Intel Xeon).", "r²SCAN relaxation of the glass in our DFT code, 6 runs (106 atoms): 168 to 491 s each on 16 vCPUs (AMD EPYC, Intel Xeon).", "levels of the glass in our DFT code, once with HSE06 and twice with dielectric-dependent PBE0, 6 runs (106 atoms): 276 to 435 s each on 16 vCPUs (AMD EPYC)."]}